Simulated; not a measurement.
{"formula": "CuCrSe2", "space_group": "R3m", "property": "magnetocrystalline anisotropy and orbital moments", "method": {"name": "r²SCAN with spin–orbit coupling, in the projected form, by second variation", "program": "dft", "known_error": "On insulators with first-row d³ or high-spin d⁵ ions in our tests, it missed the measured anisotropy by up to 0.35 meV per magnetic atom. On eight of those in the DFT code, second variation missed by up to 0.13 meV, which was half of that crystal's measured value, and gave the wrong sign for one with a tiny anisotropy. r²SCAN has no unique form for spins that can tilt. On 60 random magnets with small cells, in the DFT code but with older PAW data and coarser k-meshes, the spin–orbit part in its multicollinear form, which we trust less, differed from the projected form's by a median of 21%, and had the other sign for 6. In the projected form, second variation came within 10% of self-consistent runs for 56 of the 58 of those that had both."}, "notes": ["The anisotropy is for 0 K, and includes the dipolar energy. We haven't tested the orbital moments against measurements.", "An element's sites are numbered as they come in the structure.", "The remaining notes are on the crystal's structure and ground state.", "r²SCAN can choose the wrong magnetic order, or give one to a crystal that really has none."], "caution": "Some of these results are doubtful; see the notes after them.", "structure": {"cell": {"a": 3.725, "c": 19.065}, "sites": [["Cu", "3a", 0, 0, 0], ["Cr", "3a", 0, 0, 0.1433], ["Se", "3a", 0, 0, 0.397], ["Se", "3a", 0, 0, 0.8783]], "relaxed_in": "r²SCAN", "starting_structure": "a measured one from the Crystallography Open Database"}, "values": {"anisotropy_constant_MJ_per_m3": -0.27, "anisotropy_energy_meV_per_magnetic_atom": -0.13, "easy_plane_at_right_angles_to": "c", "direction_is_clear_of_the_known_error": false, "orbital_moments_μB": {"spins along c": {"Cr": 0.001, "Se2": 0.007}, "spins along a": {"Cr": -0.003, "Se2": 0.004}}}, "ground_state": {"method": "r²SCAN", "program": "dft", "energy_above_hull_meV_per_atom": 37, "magnetic_order": "antiferromagnetic"}, "notes_on_the_results": {"notes": ["In the calculated order, spins are parallel out to 6.45 Å, and opposed in all of the Cr–Cr pairs at 6.71 Å and in none at 7.45 Å. The real crystal's pattern can be another.", "Spin–orbit coupling is added to the collinear state by second variation. In r²SCAN the spin moments within atomic spheres are Cr ±2.94, Se1 ±0.05, Se2 ±0.10 μB. Without spin–orbit coupling, and on a rough k-mesh, the gap is about 0.4 eV.", "The spins come out lying in the plane at right angles to c. Along c they cost 0.127 meV per magnetic atom more, so K = −0.267 MJ/m³, to within about 0.001 from the k-points and their smearing. In our tests on insulators semilocal functionals have missed by as much as this K, so which direction is easiest is in some doubt.", "In meV per magnetic atom, the energy along a less that along c is made of −0.044 from spin–orbit coupling in second variation and −0.083 from the dipolar fields between the atoms (without a sample's shape). Half the change in each element's spin–orbit energy is Cu −0.029, Cr −0.041, Se +0.028. That splits what two elements cause together equally between them, and would add up to the first part if second order were exact.", "Orbital moments are means over a site's atoms, projected on orthogonalised (Löwdin) atomic orbitals, in second variation, and positive where parallel to the atom's spin.", "The dipolar part is summed over the spin density of the run without spin–orbit coupling. It leaves out each atom's field on itself, taking an atom to be all the points that lie nearest to it.", "In its projected form, r²SCAN sees the spin density only along the direction that is being tested, so a tilt of the spins away from that direction has no exchange field.", "The finest k-mesh has 784 points, with a smearing of 0.05 eV. The directions are compared by their free energies at that smearing. The PAW data and the cutoff, of 528 eV, are the defaults of the DFT code.", "The remaining notes are on the crystal's structure and ground state.", "Learned potentials relaxed some other structures of this formula and put them higher, and DFT didn't calculate them, so one may still be lower.", "Without a U, the gap in r²SCAN of a compound with moments on an open d shell can be several times too narrow."]}, "run_times": {"this_property": ["r²SCAN single point (8 atoms, 98 k-points, spin-polarised): 20 s on 4 vCPUs (Intel Xeon).", "NumPy and SciPy, dipolar sum over the spin density: 4 s on 4 vCPUs (Intel Xeon).", "r²SCAN single point with force-theorem magnetic anisotropy, continued from the converged state, 2 runs (8 atoms, 98 k-points, spin-polarised): 70 s and 3.1 min (784-point k-mesh for the non-self-consistent bands) on 4 vCPUs (Intel Xeon).", "Together these used 19 vCPU-minutes."]}}